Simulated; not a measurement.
{"formula": "Zr2Pt2Al", "space_group": "P4/mbm", "property": "optical response and colour of a metal", "method": {"name": "r²SCAN", "program": "dft", "known_error": "In our tests on 21 metals, its reflectance near 633 nm missed the measured one by 4 percentage points in the median, but by 19 to 28 in copper, TiN and AuAl₂, and in an earlier test by 38 in VN."}, "notes": ["The spectrum is that of independent particles, without local fields or spin–orbit coupling. The free electrons' damping isn't calculated, but taken as 0.1 eV. The transitions between bands are smeared by 0.1 eV, and their lifetimes, which would smooth peaks and dips, are left out.", "A reflectance is a flat surface's at normal incidence, and the colour is that of its mirror reflection in daylight. They and ε are means over polarisations. The film is free-standing and has that mean ε, and the sunlight is AM1.5G. The sphere is far smaller than the wavelength, and a value for a range is a mean over photon energy.", "The lowest plasmon is taken as the first energy at which ε₁ rises through zero with an ε₂ under 2, or under 5 if that zero is sharp. The strongest peak of energy loss can lie far higher. Over 8 eV ε₁ often grazes zero, so the plasmon can be many eV wide, and another zero could have counted. Its energy hasn't been tested against measurement."], "values": {"unscreened_plasma_energy_of_free_electrons_eV": 4.34, "least_unscreened_plasma_energy_over_polarisations_eV": 3.04, "polarisation_of_plasmon_and_onset": "along c", "lowest_plasmon_eV": 15.86, "interband_onset_eV": null, "reflectance_percent": {"450 nm": 53, "550 nm": 54, "633 nm": 54, "650 nm": 55}, "permittivity_at_633_nm": {"ε1": 0.0, "ε2": 19}, "interband_ε2": {"0.5 eV": 58, "0.75 eV": 31, "1 eV": 47, "1.25 eV": 32, "1.5 eV": 26, "2 eV": 18, "3 eV": 15, "5 eV": 9.8}, "plasmonic_quality_−ε1/ε2_at_633_nm": 0.0, "colour_CIELAB": {"L*": 78, "a*": 1, "b*": 1, "C*": 1}, "sunlight_absorbed_by_an_opaque_piece_percent": 41, "daylight_through_a_10_nm_film_percent": 23, "width_of_hyperbolic_range_eV": 0.0, "absorption_of_a_small_sphere_in_water_um2_per_um3": {"400 to 700 nm": 14, "700 to 1350 nm": 4.5}, "mean_interband_ε2_from_800_to_2500_nm": 36}, "structure": {"cell": {"a": 7.363, "c": 3.461}, "sites": [["Zr", "4g", 0.171, 0.671, 0], ["Pt", "4h", 0.3671, 0.8671, 0.5], ["Al", "2b", 0, 0, 0.5]], "relaxed_in": "r²SCAN", "starting_structure": "a calculated one from the Alexandria database"}, "ground_state": {"method": "r²SCAN", "program": "dft", "energy_above_hull_meV_per_atom": 125, "magnetic_order": "none"}, "notes_on_the_results": {"notes": ["The free electrons' plasma energy is 4.34 eV (3.0 across c and 6.2 along c). The plasmon is given for light polarised along c, where the crystal conducts best. That polarisation's ε₁ first rises through zero at 2.48 eV, but with an ε₂ of 10 that is too damped to count as a plasmon. The lowest zero that is sharp, or has little loss, is the plasmon at 15.86 eV.", "Up to 8 eV, the mean ε₂ of the transitions between bands has a local peak of 47 at 1.0 eV. For light polarised along c, the ε₂ of the transitions between bands is already over 1 at 0.3 eV, the lowest energy that is looked at, so no onset is given. A clear window, in which it stays under 1 just above the plasmon, is looked for only where the plasmon lies under 5 eV.", "At 633 nm, by axis, ε is 4.6 + 19i across c and −9.2 + 19i along c. Depending on the polarisation, it reflects 50% across c and 64% along c, a contrast of 14 points.", "The absorption of a small sphere of it in water has no strong, clear peak between 0.5 and 5 eV, but rises to 51 μm² per μm³ by 5 eV. The sphere's plasmon needs ε₁ near −3.5 and a small ε₂.", "From 0.69 eV to 2.47 eV, ε₁ is negative for one polarisation and positive for another, and that is the widest of several such stretches. But to count as hyperbolic it has to be larger in size than ε₂ in both, and no such range is 0.05 eV wide. Within that stretch it comes nearest at 0.82 eV, where ε is 15 + 35i across c and −18 + 42i along c."]}, "run_times": {"this_property": ["r²SCAN single point with independent-particle optics (10 atoms, 350 k-points, 175-point k-mesh for the optics, 163 bands, k·p interpolation between the k-points): 1.8 min on 4 vCPUs (Intel Xeon)."]}}